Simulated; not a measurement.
{"formula": "BiB2O4(OH)", "space_group": "P3_1", "property": "second-order optical susceptibility", "method": {"name": "r²SCAN perturbation theory to third order, for the electrons at low frequency with the ions held", "program": "The DFT code, with our own scripts for the figures over directions", "known_error": "In our tests on 17 crystals with gaps over 1.5 eV in r²SCAN, a main entry was typically 15% from the one measured with infrared light and at worst 3 times it, in NaNO₂, and small entries were far rougher."}, "notes": ["The response has local fields but no excitons, and keeps r²SCAN's own gap, which is about 4.3 eV on its k-mesh, though a mesh can miss the band edges.", "d is half of χ⁽²⁾, in Voigt's notation with x along a and z along c. Symmetry, and Kleinman's at low frequency, gives the entries that aren't listed, and all change sign in the inverted crystal.", "A powder's d is Kurtz and Perry's root mean square over orientations, which ignores phase matching. The largest d is a size, without its sign.", "Miller's ratio is the powder's d over the cube of the mean linear susceptibility.", "The groups that contain hydrogen are held in one orientation here. In a real crystal such groups often turn or are disordered, which can average their share of the effect away.", "Where a cation has a lone pair, as Pb, Bi and Sn can, r²SCAN can greatly overstate the polar distortion, as it did in PbTiO₃ and Sn₂P₂S₆.", "The tests that give the known error had no compound of Bi.", "The values leave out spin–orbit coupling.", "The remaining notes are on the crystal's structure and ground state.", "With spin–orbit coupling a gap in r²SCAN is usually too narrow, so it needn't be nearer the real one than the gap without."], "structure": {"cell": {"a": 6.688, "c": 6.681}, "sites": [["Bi", "3a", 0.0505, 0.4328, 0], ["H", "3a", 0.5681, 0.2388, 1.0093], ["B", "3a", 0.1105, 0.103, 0.402], ["B", "3a", 0.3899, 0, 0.2156], ["O", "3a", 0.0125, 0.0677, 0.9293], ["O", "3a", 0.1335, 0.3353, 0.4081], ["O", "3a", 0.144, 0.5765, 0.6929], ["O", "3a", 0.3405, 0.1487, 0.3438], ["O", "3a", 0.5455, 0.3968, 0.7694]], "relaxed_in": "r²SCAN", "starting_structure": "a calculated one from the Materials Cloud three-dimensional crystals database, as copied in the data set Massive Atomic Diversity"}, "values": {"powder_d_pm_per_V": 2.7, "largest_d_with_pump_and_harmonic_polarised_alike_pm_per_V": 3.73, "light_polarised_for_that_d": "at θ = 70° from z and φ = 22° from x", "d_pm_per_V": {"d22": -2.83, "d33": 2.01, "d11": 1.28, "d31": 1.19}, "refractive_indices_for_light_polarised": {"across c": 1.98, "along c": 1.983}, "miller_ratio_pm_per_V": 0.108}, "ground_state": {"method": "r²SCAN", "program": "dft", "energy_above_hull_meV_per_atom": 5, "magnetic_order": "none"}, "notes_on_the_results": {"notes": ["The remaining notes are on the crystal's structure and ground state.", "Without spin–orbit coupling, a wide gap in r²SCAN of an oxide of Bi is typically within about 10% of the measured edge of absorption."]}, "run_times": {"this_property": ["r²SCAN DFPT Raman tensors and χ⁽²⁾ with their ground state (27 atoms, 3×3×3 k-mesh, 4×4×4 k-mesh for the density and further k-points of its own for the field's response): 96 s on 16 vCPUs (AMD EPYC)."]}}